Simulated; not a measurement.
{"formula": "Y2Co2Sn", "space_group": "C2/c", "property": "altermagnetism and spin splitting", "method": {"name": "r²SCAN", "program": "The DFT code and BoltzTraP2 26.3.1", "known_error": "Its classing of a given order agreed with a second analysis for all 137 antiferromagnets in our tests, and r²SCAN overstated the largest splitting by 40% in the one metal that we set against photoemission (Yang et al., arXiv:2405.12575)."}, "notes": ["The remaining notes are on the crystal's structure and ground state.", "r²SCAN puts the magnetic metals Cr, Fe and Co too low in energy beside many of their compounds, so one that has been made can seem unstable, most of all where that element is among its competing phases.", "r²SCAN can give a metal moments that are too large, or that the real one lacks, and can choose the wrong order."], "values": {"is_altermagnet": true, "largest_spin_moment_within_a_sphere_μB": 1.47, "wave_type": "d", "mean_splitting_in_the_top_1_eV_of_filled_states_eV": 0.082, "mean_splitting_in_the_bottom_1_eV_of_empty_states_eV": 0.13, "largest_splitting_in_those_filled_states_eV": 0.506, "largest_spin_polarisation_of_a_current_percent": 63, "is_clearly_below_other_sorts_of_order": null, "best_other_order_less_best_altermagnet_meV_per_magnetic_atom": 21}, "structure": {"cell": {"a": 9.717, "b": 5.559, "c": 7.734, "beta": 103.95}, "sites": [["Y", "8f", 0.1493, 0.1422, 0.1488], ["Co", "8f", 0.1517, 0.3489, 0.4996], ["Sn", "4e", 0, 0.6429, 0.25]], "relaxed_in": "r²SCAN", "starting_structure": "a calculated one from the Alexandria database"}, "ground_state": {"method": "r²SCAN", "program": "dft", "energy_above_hull_meV_per_atom": 136, "magnetic_order": "antiferromagnetic"}, "notes_on_the_results": {"notes": ["In the calculated order, spins are parallel out to 3.39 Å, and opposed in all of the Co–Co pairs at 4.22 Å and in all at 4.26 Å. The real crystal's pattern can be another.", "It is an altermagnet, of d-wave type. No translation or inversion takes one spin's atoms to the other's, but a twofold rotation does. So the two spins' bands are split, with a sign that changes across two surfaces through Γ. Of the orders that were searched, the best that isn't an altermagnet lies 38 meV per Co higher. An order that alternates from cell to cell is no altermagnet. For each of the 5 distinct ways to double the cell, the one that is most like this order was also run, with no atom moved from this order's own relaxed structure. The lowest of those, which alternates across the (001) planes, lies 21 meV per Co higher. The energy that is given for the best other order counts the lowest of the doubled cells too.", "The splittings leave out spin–orbit coupling, and are between each band and the same band of the other spin at its k-point. A mean splitting is over a mesh of 1,009 k-points that is skewed to keep off the planes where symmetry allows no splitting. The largest splitting found in the top 1 eV of the filled states is 0.51 eV, between −0.82 and −0.32 eV from the Fermi level, at a point near k = (0.33, 0.44, −0.44). Bands are paired in order of energy, which understates a splitting where they cross. By BoltzTraP2, at 300 K and with one relaxation time for both spins, a current is polarised by up to 63%, one way roughly along [1 2 1] and the other way roughly along [1 −2 1]. Here k is in the reciprocal axes of the conventional cell."]}, "run_times": {"this_property": ["r²SCAN single point with band energies (10 atoms, 450 k-points, bands at 504 k-points, spin-polarised): 2.2 min on 16 vCPUs (Intel Xeon).", "BoltzTraP2, band interpolation and Boltzmann transport for one spin (10 atoms, 7 bands, 580 irreducible k-points): 3 s on 16 vCPUs (Intel Xeon).", "r²SCAN single point, 6 runs (spin-polarised): from 45 s to 96 s (both of those: 20 atoms, 120 k-points) on 16 vCPUs (Intel Xeon), summing to 6.3 min.", "Together these used 2.3 vCPU-hours."]}}